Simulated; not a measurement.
{"formula": "Pa2O4Te", "space_group": "R-3m", "property": "a calculation that gave no result", "of": {"calculation": "an absorption spectrum with spin–orbit coupling", "settings": {"gap": "HSE06", "wavelength": 589, "thickness": 500}}, "method": {"name": "an absorption spectrum with spin–orbit coupling, for the crystal as relaxed in r²SCAN", "program": "dft"}, "notes": ["The remaining notes are on the crystal's structure and ground state.", "Few compounds of Pa have been made, so a missing competing phase is likelier than usual.", "The ground state's two gaps alone don't show whether spin–orbit coupling has inverted the bands.", "Where empty 5f levels set the gap, that in r²SCAN can be far narrower than a hybrid functional's, and we haven't tested it against measurement."], "structure": {"cell": {"a": 3.89, "c": 24.556}, "sites": [["Pa", "6c", 0, 0, 0.23], ["O", "6c", 0, 0, 0.1404], ["O", "6c", 0, 0, 0.4289], ["Te", "3a", 0, 0, 0]], "relaxed_in": "r²SCAN", "starting_structure": "a calculated one from the Alexandria database"}, "ground_state": {"method": "r²SCAN", "program": "dft", "energy_above_hull_meV_per_atom": 0, "magnetic_order": "none"}, "notes_on_the_results": {"notes": ["With spin–orbit coupling r²SCAN's bands have no gap, against 0.10 eV without it, and a metal's spectrum with the coupling hasn't been set up here."]}, "run_times": {"this_calculation": ["r²SCAN single point (7 atoms, 100 k-points): 7 s on 4 vCPUs (Intel Xeon).", "r²SCAN+SOC single point with band energies (7 atoms, 338 k-points, with a search for the band edges over many further k-points): 7 s on 16 vCPUs (Intel Xeon).", "Together these used 2.3 vCPU-minutes."]}}